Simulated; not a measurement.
{"formula": "KNaMg2Si4O10F2", "space_group": "C2/m", "property": "Seebeck coefficient against doping and temperature", "of": {"carriers": "holes"}, "method": {"name": "Boltzmann equation at a constant relaxation time, on r²SCAN's bands with spin–orbit coupling", "program": "The DFT code and BoltzTraP2 26.3.1", "known_error": "In our only tests with gaps over 1 eV in r²SCAN, on three oxides and TiCoSb, whose gaps reach 2.2 eV, it fell short of all 14 measured coefficients, typically by a third. Our checks add no k-points between the lines that a note describes, so a value can occasionally be off by several times what they show, above all where many bands cross near an edge, as in a supercell."}, "notes": ["Each mass is that of one parabolic band with as many holes and the same conductivity or Seebeck coefficient.", "While one sign of carrier conducts, the coefficient depends on how the relaxation time changes with energy, and not on its length. The second set of values has scattering in proportion to the density of states, which in doped crystals missed measurements by more, nearly always falling short, and sometimes had the wrong sign.", "Doping only moves the Fermi level in the static crystal's bands, which is crude at 10²¹ per cm³. Phonon drag and polarons are left out, and whether the crystal can be so doped or so heated isn't calculated.", "The remaining notes are on the crystal's structure and ground state.", "The gap in r²SCAN is typically 20 to 30% too narrow, by our tests."], "caution": "Some of these results are doubtful; see the notes after them.", "values": {"net_doping_per_cm3": [1e+18, 1e+19, 1e+20, 1e+21], "seebeck_coefficient_microvolt_per_K": {"300 K": [740, 542, 344, 149], "600 K": [802, 604, 405, 209], "900 K": [860, 661, 463, 269]}, "seebeck_coefficient_with_scattering_by_density_of_states_microvolt_per_K": {"300 K": [712, 514, 318, 137], "600 K": [784, 586, 388, 192], "900 K": [834, 635, 437, 242]}, "seebeck_coefficient_by_axis_microvolt_per_K": {"best conducting": {"300 K": [740, 542, 344, 148], "600 K": [788, 590, 391, 192], "900 K": [831, 633, 434, 237]}, "second": {"300 K": [728, 530, 334, 156], "600 K": [922, 724, 527, 342], "900 K": [982, 783, 585, 388]}, "third": {"300 K": [752, 554, 355, 169], "600 K": [843, 644, 446, 255], "900 K": [924, 726, 528, 336]}}, "conductivity_over_relaxation_time_1e18_per_ohm_m_s": {"300 K": [0.0027, 0.026, 0.26, 2.2], "600 K": [0.0017, 0.017, 0.17, 1.5], "900 K": [0.0013, 0.013, 0.13, 1.2]}, "conductivity_over_relaxation_time_by_axis_1e18_per_ohm_m_s": {"best conducting": {"300 K": [0.0072, 0.072, 0.71, 6.0], "600 K": [0.0043, 0.043, 0.43, 3.9], "900 K": [0.003, 0.03, 0.3, 2.8]}, "second": {"300 K": [0.00041, 0.0041, 0.039, 0.3], "600 K": [0.00041, 0.0041, 0.041, 0.42], "900 K": [0.00057, 0.0057, 0.058, 0.6]}, "third": {"300 K": [0.00035, 0.0035, 0.034, 0.29], "600 K": [0.00026, 0.0026, 0.026, 0.25], "900 K": [0.00026, 0.0026, 0.026, 0.26]}}, "fermi_level_below_the_valence_band_top_eV": {"300 K": [-0.17, -0.11, -0.05, 0.01], "600 K": [-0.4, -0.28, -0.16, -0.03], "900 K": [-0.64, -0.46, -0.28, -0.09]}, "conductivity_mass_in_electron_masses": {"300 K": [11, 11, 11, 13], "600 K": [17, 17, 17, 19], "900 K": [22, 22, 22, 23]}, "seebeck_mass_in_electron_masses": {"300 K": [6.8, 6.8, 6.7, 6.0], "600 K": [5.5, 5.5, 5.4, 5.2], "900 K": [5.7, 5.7, 5.7, 5.7]}, "highest_power_factor_over_relaxation_time_1e10_W_per_m_K2_s": {"300 K": 5.2, "600 K": 6.6, "900 K": 8.8}, "doping_at_that_power_factor_per_cm3": {"300 K": 6e+20, "600 K": 1e+21, "900 K": 1e+21}, "seebeck_coefficient_at_that_power_factor_microvolt_per_K": {"300 K": 188, "600 K": 209, "900 K": 269}, "gap_of_these_bands_eV": 6.14}, "structure": {"cell": {"a": 5.291, "b": 9.079, "c": 10.238, "beta": 101.25}, "sites": [["K", "2a", 0, 0, 0], ["Na", "2d", 0, 0.5, 0.5], ["Mg", "4h", 0, 0.1659, 0.5], ["Si", "8j", 0.0816, 0.33, 0.2259], ["O", "4i", 0.447, 0, 0.8307], ["O", "8j", 0.1407, 0.3187, 0.3833], ["O", "8j", 0.1909, 0.2473, 0.8403], ["F", "4i", 0.0945, 0, 0.3913]], "relaxed_in": "r²SCAN", "starting_structure": "a calculated one from the Materials Project"}, "ground_state": {"method": "r²SCAN", "program": "dft", "energy_above_hull_meV_per_atom": 0, "magnetic_order": "none"}, "notes_on_the_results": {"notes": ["The holes are so heavy that they may hop rather than move in bands, which the calculation assumes.", "The bands have a gap of 6.14 eV, against a gap of 6.14 eV without spin–orbit coupling.", "Within 0.3 eV of their top, the valence bands have maxima at Γ (one valley), at the zone-boundary point k = (0, 0, 0.5) (one valley, 0.16 eV lower), at a point near k = (0.5, 0, −0.28) (2 valleys, 0.16 eV lower), at the zone-boundary point k = (0, 1, 0.5) (one valley, 0.23 eV lower) and further off at other points. Here k is in the reciprocal axes of the conventional cell. Valleys with a barrier of under 15 meV between them count as one. Where two bands cross, the interpolation can make the crossing look like a valley.", "The sums count the calculated bands' states within 1.2 eV of the band edges, with BoltzTraP2's limit on the Fermi function's argument (fd._FD_XMAX) set to 60. For the second set, our script finds the mean squared velocity at each energy in bins of 0.005 meV, on up to eight randomly shifted k-meshes.", "BoltzTraP2 interpolated the bands from 390 k-points that symmetry leaves distinct, and misses further points near the edges by about 1 meV. The crystal's lattice planes lie up to 10.0 Å apart, so each k-point near a band edge was put on a line of 12 across the zone, at right angles to those planes. As a check, the sums were repeated with lines of half as many, and with a Fourier series that is smoother from one line to the next, each time with other random shifts. That changes the given tables of Seebeck coefficients and conductivities by 3% or less, with a coefficient's size taken as at least 86 μV/K and at most 500.", "The values without an axis are for grains of all orientations side by side. In so low a symmetry the axes are the conductivity's principal ones, which are found anew at each doping and temperature. It can conduct under 5% as well along the second and along the third as it does at best, so the coefficient there is of little use.", "The highest power factor is sought among the dopings of 10¹⁷ to 10²¹ per cm³ that give the coefficient the carriers' own sign, and leave the Fermi level within 0.5 eV of the gap. At 600 and 900 K it is still rising at one of those limits."]}, "run_times": {"this_property": ["r²SCAN+SOC single point with band energies, 3 runs (20 atoms, 45 k-points): from 26 s (bands at 76 k-points) to 28 s (bands at 48 k-points) on 16 vCPUs (AMD EPYC), summing to 82 s.", "r²SCAN+SOC single point with band energies, 2 runs (20 atoms, 45 k-points): 88 s (bands at 126 k-points) and 91 s (bands at 127 k-points) on 16 vCPUs (Intel Xeon).", "BoltzTraP2, band interpolation and Boltzmann transport, 3 runs (20 atoms, 13 bands): from 31 s (390 irreducible k-points) to 33 s (264 irreducible k-points) on 4 vCPUs (AMD EPYC), summing to 96 s.", "BoltzTraP2, band interpolation and search for valleys (20 atoms, 13 bands, 143 irreducible k-points): 4 s on 4 vCPUs (AMD EPYC).", "Together these used 76 vCPU-minutes."]}}